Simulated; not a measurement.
{"formula": "Cu4AuBi", "space_group": "F-43m", "property": "orbital make-up of the electronic states", "method": {"name": "r²SCAN, with Löwdin's projections of the states", "program": "our DFT code", "known_error": "In our tests on 61 crystals, our DFT code and VASP agreed within 0.05 eV on a centre and 1 point on a share nine times in ten, but another choice of orbitals often changes a share by 10 to 60% of itself, and typically moves a centre by 0.1 eV, or by 0.3 for an early metal's d and 0.7 for a metal's p."}, "notes": ["Our DFT code projects the states on free atoms' orbitals, made orthogonal by Löwdin's method, and our own script averages over energy, so counts and shares are approximate.", "A shell's centre is the mean energy of the middle 80% of its filled states, over all its element's atoms, and its marks are the means around their 10% and 90% points. Its count includes its share of the bonds, so a formally empty shell has one too.", "Energies are from the Fermi level, and states are counted down to −12 eV, or −17 for Bi 6s and Bi 6p. A shell may have gaps between its marks, so its centre is a mean and needn't be a level. Weight in a distant band can pull a mark far out, and the centre too.", "Densities of states are of both spins, and are converged to about 5%, except beside narrow peaks and in dips. Those at the Fermi level are averaged over about 0.1 eV, so beside a steep edge they take in its tail.", "These states are calculated without spin–orbit coupling, which would split Au 5d and Bi 6p."], "caution": "Some of these results are doubtful; see the notes after them.", "structure": {"cell": {"a": 7.114}, "sites": [["Cu", "16e", 0.6258, 0.6258, 0.6258], ["Au", "4a", 0, 0, 0], ["Bi", "4c", 0.25, 0.25, 0.25]], "relaxed_in": "r²SCAN", "starting_structure": "a calculated one from the Alexandria database"}, "values": {"filled_shells": {"Cu 3d": {"electrons_per_atom": 9.8, "centre_eV": -2.81, "lower_mark_eV": -4.2, "upper_mark_eV": -1.8}, "Au 5d": {"electrons_per_atom": 9.7, "centre_eV": -4.65, "lower_mark_eV": -5.8, "upper_mark_eV": -2.6}, "Bi 6s": {"electrons_per_atom": 1.9, "centre_eV": -10.94, "lower_mark_eV": -12.5, "upper_mark_eV": -2.6}, "Bi 6p": {"electrons_per_atom": 3.5, "centre_eV": -4.22, "lower_mark_eV": -7.2, "upper_mark_eV": -0.6}}, "states_at_the_fermi_level_per_eV_per_atom": 0.24, "mean_states_per_eV_per_atom_in_ranges_from_the_fermi_level": {"−1.5 to 0 eV": 0.42, "−0.3 to 0 eV": 0.28, "0 to 0.3 eV": 0.28, "0 to 1.5 eV": 0.25}, "shares_at_the_fermi_level_percent": {"Bi 6p": 25, "Cu 3d": 20, "Au 5d": 5, "Bi 6s": 2, "the rest": 48}, "states_at_the_fermi_level_per_eV_per_atom_of_its_element": {"Cu 3d": 0.073, "Au 5d": 0.068, "Bi 6s": 0.028, "Bi 6p": 0.36}}, "ground_state": {"method": "r²SCAN", "program": "our DFT code", "energy_above_hull_meV_per_atom": 151, "magnetic_order": "none"}, "notes_on_the_results": {"notes": ["Within 1.5 eV of the Fermi level the density of states, per eV and atom and averaged over about 0.1 eV, is highest (0.76) at the lower end of that range. Within 1.5 eV of the Fermi level it is lowest (0.17) at +0.90 eV.", "The rest of the states lies in shells that aren't named, such as most elements' outer s, or in no orbital, as between the atoms. At the Fermi level it is so large that the named shells are a poor description. Most metals' empty p shells aren't projected on, so their neighbours' counts and shares take in part of that weight."]}, "run_times": {"this_property": ["Our DFT code, r²SCAN single point with density of states (6 atoms, 9×9×9 k-mesh, 16×16×16 k-mesh for the density of states): 66 s on 4 vCPUs (Intel Xeon)."]}}